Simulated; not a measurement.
{"formula": "Zr2TiInC", "space_group": "P4/mmm", "property": "electric field gradients and quadrupole couplings", "method": {"name": "r²SCAN", "program": "dft", "known_error": "In our tests on 74 crystals, none a known magnet or with a U, 83 quadrupole couplings lay typically 10% from the measured ones, but small ones can be far off, and in four salts with nearly degenerate d orbitals Fe's Mössbauer splittings were mostly 1.6 to 3 times too large."}, "notes": ["The gradients are for atoms at rest. Vzz is the tensor's principal value of largest size. A coupling is the size of eQVzz/h, for the isotope's tabulated quadrupole moment Q (Stone, IAEA, INDC(NDS)-0833, 2021).", "Spin–orbit coupling is left out, which can move the gradients at and beside In. In our tests it moved some heavy elements' by next to nothing, and Bi's in Bi₂Se₃ by over half.", "The gradients are those of the magnetic state, whose order, uneven filling of the orbitals or slight distortion can give a site a gradient or an asymmetry that the structure's symmetry forbids. Where it makes a site's atoms differ, the largest is given. An NQR line leaves out the hyperfine field of that order, which would split it.", "The remaining notes are on the crystal's structure and ground state.", "r²SCAN can give a metal moments that are too large, or that the real one lacks, and can choose the wrong order."], "caution": "Some of these results are doubtful; see the notes after them.", "values": {"sites": {"Zr": {"Vzz_1e21_V_per_m2": -20.7, "asymmetry": 0.02, "isotope": "91Zr", "quadrupole_coupling_size_MHz": 88.2, "highest_NQR_line_MHz": 26.5}, "Ti": {"Vzz_1e21_V_per_m2": -12.7, "asymmetry": 0.0, "isotope": "49Ti", "quadrupole_coupling_size_MHz": 76.0, "highest_NQR_line_MHz": 16.3}, "In": {"Vzz_1e21_V_per_m2": -3.3, "asymmetry": 0.0, "Vzz_axis": "along c", "isotope": "115In", "quadrupole_coupling_size_MHz": 61.7, "highest_NQR_line_MHz": 10.3}, "C": {"Vzz_1e21_V_per_m2": -0.76, "asymmetry": 0.0}}}, "structure": {"cell": {"a": 4.605, "c": 4.21}, "sites": [["Zr", "2e", 0, 0.5, 0.5], ["Ti", "1a", 0, 0, 0], ["In", "1c", 0.5, 0.5, 0], ["C", "1b", 0, 0, 0.5]], "relaxed_in": "r²SCAN", "starting_structure": "a calculated one from the Alexandria database"}, "ground_state": {"method": "r²SCAN", "program": "dft", "energy_above_hull_meV_per_atom": 23, "magnetic_order": "ferromagnetic", "kind_of_order_is_decided_in_this_method": false}, "notes_on_the_results": {"notes": ["By Löwdin's projections, In's p orbital along the axis of Vzz holds 0.90 electrons, and the two across it 0.92 each on average. These counts move charge from anions to cations, so they compare only between sites with like neighbours, and to about 0.03 electron. In our tests an imbalance of under 0.2 electron followed the gradient poorly.", "At Zr, Ti and C, a coarser mesh of k-points may change the gradient by up to a quarter, or by 0.04 × 10²¹ V/m² where it is small.", "The remaining notes are on the crystal's structure and ground state.", "The magnetic order is undecided, since the lowest states are too close to rank with confidence."]}, "run_times": {"this_property": ["r²SCAN single point with electric field gradients (5 atoms, 4,212 k-points, spin-polarised): 33 s on 16 vCPUs (AMD EPYC).", "r²SCAN single point with electric field gradients (5 atoms, 1,960 k-points, spin-polarised): 57 s on 4 vCPUs (AMD EPYC).", "r²SCAN single point (5 atoms, 1,024 k-points, spin-polarised): 22 s on 4 vCPUs (AMD EPYC).", "Together these used 14 vCPU-minutes."]}}